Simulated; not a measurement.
{"formula": "CsNiI3", "space_group": "P6_3/mmc", "property": "surface energy and band edges", "of": {"face": "(1 1 -2 0)", "termination": "half a plane of CsNiI, with I at 1.92 Å beneath it as cut"}, "method": {"name": "r²SCAN+U+rVV10 (U = 2.4 eV on Ni) on a slab, with HSE06 for the band edges that are marked so", "program": "dft", "known_error": "Magnets with a gap are untested, and on ten faces of other crystals ionisation energies were on average 0.8 eV too low in r²SCAN and 0.4 eV off in HSE06, and up to 1.7 and 1.1 too low. No slab in those tests had a U."}, "notes": ["The slab was started in the crystal's magnetic order, and no other was tried at the face.", "The band edges are the crystal's own, and leave out the face's states in the gap.", "The moments are sizes, for each element's outermost atoms, however deep those lie. Each is within a sphere whose radius is about 0.4 of its atom's shortest bond, so a change in that bond at the face changes the value by that alone.", "The cut leaves half of one plane on each side, and a face that ends in a whole plane can have very different values.", "The cut breaks 13.0 Cs–I (3.99 to 4.12 Å) and 6.5 Ni–I (2.78 Å) bonds per nm², for the two new faces together.", "With a U, the d or f electrons at a face may have several states, and no other was sought.", "The slab is bare and stoichiometric. A learned potential (PET-OMat) chose its cut and starting positions, from which r²SCAN+U+rVV10 relaxed it, with its middle held. A reconstruction may have been missed.", "The remaining notes are on the crystal's structure and ground state.", "In our tests on five chlorides and bromides, the gap in r²SCAN with a U was up to 1.5 eV too narrow.", "With spin–orbit coupling a gap in r²SCAN+U+rVV10 is usually too narrow, so it needn't be nearer the real one than the gap without.", "r²SCAN+U+rVV10 can choose the wrong magnetic order, or give one to a crystal that really has none."], "caution": "The crystal's structure or ground state is in some doubt; see the notes after the results.", "structure": {"cell": {"a": 7.987, "c": 6.699}, "sites": [["Cs", "2c", "1/3", "2/3", 0.25], ["Ni", "2a", 0, 0, 0], ["I", "6h", 0.84, 0.68, 0.25]], "relaxed_in": "r²SCAN+U+rVV10 (U = 2.4 eV on Ni)", "starting_structure": "a measured one from the Crystallography Open Database", "slab": {"atoms": 60, "thickness_A": 24.0, "surface_cell": {"a": 6.7, "b": 13.82, "gamma": 90.0}}}, "values": {"surface_energy_J_per_m2": 0.32, "ionisation_energy_eV": 5.29, "electron_affinity_eV": 3.49, "ionisation_energy_hse06_eV": 5.63, "electron_affinity_hse06_eV": 3.04, "gap_at_face_eV": 1.08, "empty_surface_states_below_conduction_bottom_eV": 0.73, "tensile_surface_stress_averaged_over_directions_N_per_m": 0.1, "outer_atoms_move_out_from_slab_middle_A": {"I": 0.58, "Ni": -0.59, "Cs": -0.32}, "moment_within_spheres_of_topmost_atoms_μB": {"Ni": 1.57}, "their_moment_within_spheres_in_the_crystal_μB": {"Ni": 1.54}}, "ground_state": {"method": "r²SCAN+U+rVV10", "program": "dft", "energy_above_hull_meV_per_atom": 0, "magnetic_order": "antiferromagnetic"}, "notes_on_the_results": {"notes": ["The values leave out spin–orbit coupling, which takes the crystal's gap from 1.80 to 1.69 eV, and can move both band edges.", "Another cut of this face gives 0.23 J/m².", "The remaining notes are on the crystal's structure and ground state.", "The ground state's band edges weren't searched for again with spin–orbit coupling, so its gap with that may be too wide."]}, "run_times": {"this_property": ["The learned potential PET-OMat, first guess at the structure, which DFT may not use (20 atoms): 12 s on 4 vCPUs (AMD EPYC).", "The learned potential PET-OMat, screening and relaxations of candidate slabs, 4 runs: from 48 s (at most 96 atoms, 1 face) to 4.1 min (at most 128 atoms, 3 faces) on 16 vCPUs, summing to 9.3 min.", "r²SCAN+U+rVV10 relaxation in a fixed cell, 11 runs (spin-polarised, cell with vacuum): from 38 s (20 atoms, 9 k-points, 5 steps) to 14 min (100 atoms, 4 k-points, 14 steps) on 16 vCPUs, summing to 53 min.", "r²SCAN+U+rVV10 relaxation in a fixed cell (100 atoms, 6 k-points, spin-polarised, cell with vacuum, 13 steps): 20 min on 32 vCPUs (AMD EPYC).", "r²SCAN+U+rVV10 single point, 23 runs (spin-polarised): from 9 s (20 atoms, 24 k-points) to 9.9 min (100 atoms, 6 k-points, cell with vacuum) on 16 vCPUs, summing to 55 min.", "r²SCAN+U+rVV10 single point (20 atoms, 4 k-points, spin-polarised, cell with vacuum): 69 s on 4 vCPUs (AMD EPYC).", "r²SCAN+U+rVV10 single point with band energies, 6 runs (spin-polarised, cell with vacuum): from 2.0 min (40 atoms, 9 k-points, bands at 16 k-points) to 21 min (100 atoms, 6 k-points, bands at 14 k-points) on 16 vCPUs (AMD EPYC), summing to 70 min.", "r²SCAN+U+rVV10 single point with band energies (20 atoms, 12 k-points, bands at 1 k-point, spin-polarised): 27 s on 4 vCPUs (AMD EPYC).", "HSE06 single point with band energies (20 atoms, 12 k-points, bands at 3 k-points, spin-polarised): 54 s on 32 vCPUs (AMD EPYC).", "HSE06 single point, 5 runs (spin-polarised, cell with vacuum): from 73 s (20 atoms, 4 k-points) to 10 min (60 atoms, 2 k-points) on 16 vCPUs (AMD EPYC), summing to 26 min.", "HSE06 single point (60 atoms, 4 k-points, spin-polarised, cell with vacuum): 14 min on 32 vCPUs (AMD EPYC).", "Together these used 76 vCPU-hours.", "These runs were for 6 cuts of its faces together."]}}